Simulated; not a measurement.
{"formula": "Au3SnP7", "space_group": "P2_1/m", "property": "relaxed structure and formation energy", "method": {"name": "r²SCAN", "program": "dft", "known_error": "On compounds other than oxides and halides in our tests, it missed measured formation enthalpies by 0.06 eV per atom and volumes by 1.6% on average. Its competing phases and elements may have used any of our builds. Put on one zero, their energies agreed within 0.13 meV per atom in nine of ten, but about one magnetic run in fifty ended in another state."}, "notes": ["A learned potential took the relaxation's first steps, and DFT finished it. No distortion of lower symmetry was looked for, except any that an order of spins or orbitals brings, so the crystal may be unstable against one.", "The values with spin–orbit coupling rest on a further run, with no atom moved. All the others leave it out.", "The hull is built from a list of measured and predicted phases of these elements, in the same method. Most of those were relaxed by a learned potential and then loosely by DFT, which in a few left the potential's cell as it was.", "In our tests the cohesive energies of 22 transition metals missed by 0.4 eV per atom on average, and a compound carries its elements' errors in proportion.", "A label such as Au1 counts that element's sites, in the structure's order.", "The formation energy is relative to fcc Au, grey Sn and black P (measured enthalpies usually start from red P or else from white P, which lies higher).", "Our list of phases has no other structure of this formula, so none was compared."], "caution": "Some of these results are doubtful; see the notes after them.", "structure": {"cell": {"a": 6.331, "b": 11.06, "c": 6.449, "beta": 108.72}, "sites": [["Au", "2e", 0.0715, 0.25, 0.3157], ["Au", "4f", 0.3146, 0.6, 0.6881], ["Sn", "2e", 0.69, 0.25, 0.9585], ["P", "2e", 0.2635, 0.25, 0.7146], ["P", "4f", 0.1653, 0.0788, 0.8337], ["P", "4f", 0.2004, 0.5882, 0.2908], ["P", "4f", 0.2812, 0.0917, 0.195]], "relaxed_in": "r²SCAN", "before_relaxation": {"source": "a calculated one from the Materials Project", "space_group": "P2_1/m", "cell": {"a": 6.326, "b": 11.049, "c": 6.444, "beta": 108.8}, "sites": [["Au", "2e", 0.0723, 0.25, 0.3161], ["Au", "4f", 0.3147, 0.5989, 0.6883], ["Sn", "2e", 0.6898, 0.25, 0.9582], ["P", "2e", 0.2624, 0.25, 0.715], ["P", "4f", 0.1647, 0.0791, 0.8341], ["P", "4f", 0.2004, 0.5878, 0.2907], ["P", "4f", 0.2811, 0.0917, 0.195]]}}, "values": {"formation_energy_eV_per_atom": -0.14, "energy_above_hull_meV_per_atom": 0, "cohesive_energy_eV_per_atom": 3.52, "band_gap_eV": 0.12, "gap_is_direct": false, "least_direct_gap_eV": 0.41, "density_g_per_cm3": 7.19, "volume_Å3_per_atom": 19.44, "magnetic_order": "none", "formation_energy_with_spin_orbit_eV_per_atom": -0.149, "band_gap_with_spin_orbit_eV": 0.14, "least_direct_gap_with_spin_orbit_eV": 0.43, "dimensions_of_bonding": 3, "is_polar": false, "nearest_neighbours_Å": {"P–P": 2.19, "Au–P": 2.43, "Sn–P": 2.64}, "neighbours": {"Au1": "3 P at 2.47 Å, 1 Sn at 2.75 Å and 2 Au at 2.95 Å", "Au2": "3 P (2 at 2.43 and 1 at 2.50 Å), 1 Sn at 2.83 Å and 1 Au at 2.95 Å [AuP₃, with angles of 105, 109 and 110°]", "Sn": "3 P (2 at 2.64 and 1 at 2.65 Å) and 3 Au (1 at 2.75 and 2 at 2.83 Å)", "P1 and P3": "2 P at 2.19 to 2.21 Å (100 to 118° apart), 1 Au at 2.43 to 2.47 Å and 1 Sn at 2.64 to 2.65 Å", "P2": "3 P (1 at 2.20 and 2 at 2.21 Å) and 1 Au at 2.50 Å", "P4": "2 P at 2.19 and 2.21 Å and 2 Au at 2.43 and 2.47 Å"}, "lowest_mixture_of_other_formulas": [{"formula": "Au4SnP10", "space_group": "R3m", "share_of_atoms": 0.682, "formation_energy_eV_per_atom": -0.13, "structure_is_by_analogy": true}, {"formula": "Au2P3", "space_group": "C2/m", "share_of_atoms": 0.227, "formation_energy_eV_per_atom": -0.166, "structure_is_from": "the Materials Project"}, {"formula": "SnP", "space_group": "P-3", "share_of_atoms": 0.091, "formation_energy_eV_per_atom": -0.053, "structure_is_from": "our own calculations"}], "energy_above_that_mixture_meV_per_atom": -9}, "notes_on_the_results": {"notes": ["With a gap as narrow as this crystal's, r²SCAN can put the wrong valley lowest, as it does in Ge.", "Through its 3 P, Au1 shares corners with 2 Au (Au–P–Au 120°) and 1 Sn. Through its 3 P, Au2 shares corners with 1 Au (Au–P–Au 120°) and 1 Sn. Through its 3 P, Sn shares corners with 3 Au.", "The relaxed crystal is itself among the listed phases, one from the Materials Project, and the Materials Project or the COD lists a sample in its space group.", "No moments survive from a start with parallel spins.", "The band gap is indirect, from a point near k = (0.5, 0, −0.36) to the zone-boundary point k = (0, 0, 0.5). The least direct gap lies at a point near k = (0.29, 0, 0.37). Here k is in the reciprocal axes of the conventional cell.", "Spin–orbit coupling changes the gap by at most a third, and on average narrows the direct gaps by under a third of the least one, so the bands are taken not to be inverted by it.", "In r²SCAN, a gap as narrow as this crystal's is often half the real one, or less."]}, "run_times": {"relaxation_and_ground_state": ["The learned potential PET-MAD, first guess at the structure, which DFT may not use (22 atoms): 11 s on 4 vCPUs (Intel Xeon).", "r²SCAN single point, 3 runs (22 atoms): from 8 s (32 k-points, light settings) to 24 s (18 k-points, spin-polarised) on 4 vCPUs (AMD EPYC), summing to 44 s.", "r²SCAN single point, 3 runs (22 atoms): from 11 s (32 k-points, spin-polarised, light settings) to 13 s (108 k-points) on 16 vCPUs, summing to 37 s.", "r²SCAN relaxation (22 atoms, 48 k-points, 6 steps): 12 s on 16 vCPUs (AMD EPYC).", "r²SCAN single point with band energies, 4 runs (22 atoms, 48 k-points): from 8 s (bands at 25 k-points) to 22 s (bands at 125 k-points) on 16 vCPUs (AMD EPYC), summing to 52 s.", "r²SCAN+SOC single point with band energies, 2 runs (22 atoms, 32 k-points): 27 s (bands at 16 k-points) and 53 s (with a search for the band edges over many further k-points) on 16 vCPUs (AMD EPYC).", "Together these used 52 vCPU-minutes."]}}